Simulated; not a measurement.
{"formula": "BaCa3Zn2", "space_group": "C2/m", "property": "orbital make-up of the electronic states", "method": {"name": "r²SCAN, with Löwdin's projections of the states", "program": "our DFT code", "known_error": "In our tests on 61 crystals, our DFT code and VASP agreed within 0.05 eV on a centre and 1 point on a share nine times in ten, but another choice of orbitals often changes a share by 10 to 60% of itself, and typically moves a centre by 0.1 eV, or by 0.3 for an early metal's d and 0.7 for a metal's p."}, "notes": ["Our DFT code projects the states on free atoms' orbitals, made orthogonal by Löwdin's method, and our own script averages over energy, so counts and shares are approximate.", "The remaining notes are on the crystal's structure and ground state.", "r²SCAN can give a metal moments that are too large, or that the real one lacks, and can choose the wrong order."], "caution": "The crystal's structure or ground state is in some doubt; see the notes after the results.", "values": {"filled_shells": null, "shares_at_the_fermi_level_percent": null}, "structure": {"cell": {"a": 18.066, "b": 4.412, "c": 12.884, "beta": 122.98}, "sites": [["Ba", "4i", 0.1513, 0, 0.2271], ["Ca", "4i", 0.1481, 0, 0.7431], ["Ca", "4i", 0.4145, 0, 0.5508], ["Ca", "4i", 0.4173, 0, 0.0778], ["Zn", "4i", 0.2325, 0, 0.5381], ["Zn", "4i", 0.2345, 0, 0.0349]], "relaxed_in": "r²SCAN", "starting_structure": "a calculated one from the Alexandria database"}, "ground_state": {"method": "r²SCAN", "program": "our DFT code", "energy_above_hull_meV_per_atom": 35, "magnetic_order": "ferromagnetic", "kind_of_order_is_decided_in_this_method": false}, "notes_on_the_results": {"notes": ["A run for this analysis departs from the ground state's: a moment differs by 0.23 μB. So one of the two isn't converged, or they are in different states. For that reason its figures, which follow, don't count as the crystal's values. Filled states per atom, of the shells that this analysis covers, with their centre, and in brackets their mean energies around the 10% and the 90% mark: Ba 5p, 6.0 electrons at −14.27 eV (−14.39 to −14.19); Zn 3d, 10.0 electrons at −7.36 eV (−7.68 to −7.07). Energies are from the Fermi level, and states are counted down to −17 eV. A shell may have gaps between its marks, and a little weight in a distant band can pull either one far out.", "A run for this analysis departs from the ground state's: a moment differs by 0.23 μB. So one of the two isn't converged, or they are in different states. For that reason its figures, which follow, don't count as the crystal's values. States at the Fermi level, per eV and per atom of each element: Ba 5d 1.252, Ca 3d 0.643 and Zn 3d 0.006. So the states there are 24% Ba 5d, 37% Ca 3d and 38% in other orbitals. The d shells of Ba and Ca are wide enough to take in part of their neighbours' states, so their shares can be too high. All the states, of both spins, per eV and atom: 0.861 at the Fermi level. Below it they average 0.865 over 0.3 eV and 0.627 over 1.5 eV, and above it 1.054 and 1.112. Within 1.5 eV of the Fermi level, and averaged over about 0.1 eV, that density is highest (1.42) at +0.70 eV. It is lowest (0.43) at −1.30 eV.", "The remaining notes are on the crystal's structure and ground state.", "Another structure of this formula, one from OQMD in space group P4mm, lies 13 meV per atom below the crystal.", "The magnetic order is undecided, since no order with opposed spins was tried."]}, "run_times": {"this_property": ["Our DFT code, r²SCAN single point with density of states, 2 runs (12 atoms, 9×9×9 k-mesh, 16×16×16 k-mesh for the density of states, spin-polarised): 19 to 20 min each on 16 vCPUs (Intel Xeon).", "Our DFT code, r²SCAN single point with density of states, 2 runs (12 atoms, 13×13×13 k-mesh, 16×16×16 k-mesh for the density of states, spin-polarised): 32 to 33 min each on 32 vCPUs (Intel Xeon).", "Together these used 45 vCPU-hours.", "Of these, the runs added for the analysis of the shells (methods run: r²SCAN) used 23 vCPU-hours.", "Of these, the runs added for the analysis of the Fermi level (methods run: r²SCAN) used 22 vCPU-hours.", "A calculation may also rest on runs that weren't added for it."]}}